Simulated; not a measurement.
{"formula": "AgSbO3", "space_group": "Fd-3m", "property": "refractive index and optical absorption", "method": {"name": "r²SCAN by independent particles, moved to HSE06's gap, without excitons, local fields, phonons or spin–orbit coupling", "program": "dft", "known_error": "In our tests on 54 crystals with direct gaps over 1.2 eV, it missed the refractive index measured below the gap by 3% on average, while Abbe numbers were about a quarter too high, and absorption near the edge was often only half the measured."}, "notes": ["The onsets share the error of HSE06's gap. In our tests on 80 compounds of Cu or Ag, HSE06 missed the measured gap by 0.35 eV on average, and was usually too narrow.", "The remaining notes are on the crystal's structure and ground state.", "r²SCAN puts Cu's and Ag's filled d levels too high, so such a compound's gap is typically 0.8 to 1.5 eV too narrow, and can close.", "With spin–orbit coupling a gap in r²SCAN is usually too narrow, so it needn't be nearer the real one than the gap without."], "caution": "Some of these results are doubtful; see the notes after them.", "structure": {"origin_choice": 2, "cell": {"a": 10.285}, "sites": [["Ag", "16c", 0, 0, 0], ["Sb", "16d", 0.5, 0.5, 0.5], ["O", "48f", 0.4257, 0.125, 0.125]], "relaxed_in": "r²SCAN", "starting_structure": "a measured one from the Crystallography Open Database"}, "values": {"refractive_index_at_long_wavelengths": 1.97, "electronic_permittivity": 3.88, "refractive_index_at_589_nm": 2.03, "abbe_number": null, "onset_of_direct_absorption_at_1_per_μm_eV": 2.99, "onset_above_band_gap_eV": 0.89, "onset_of_direct_absorption_at_10_per_μm_eV": 4.41, "direct_absorption_at_589_nm_per_μm": 0, "efficiency_of_an_ideal_solar_cell_0.5_μm_thick_by_direct_absorption_percent": 6.6}, "measured": ["The measured optical gap is 2.3 eV, at room temperature, by spectroscopic ellipsometry, on a polished pressed pellet, taken here to be of the form with space group Fd-3m (Oudah et al., Inorganic Chemistry, 2024).", "A measured optical gap includes the effect of vibrations, which usually narrow it, by as much as 1 eV in the widest gaps. The exciton's binding lowers it too, and only some calculations include that. It can lie above a calculated one where the gap is indirect or forbidden, or where it is read from a Tauc plot, which depends on the kind of transition that is assumed."], "ground_state": {"method": "r²SCAN", "program": "dft", "energy_above_hull_meV_per_atom": 0, "magnetic_order": "none"}, "notes_on_the_results": {"notes": ["Every transition is moved up by 1.17 eV, which makes the least direct gap 2.12 eV, as in HSE06. That is also its band gap, to within 0.02 eV.", "The transition across r²SCAN's least direct gap, at Γ, is forbidden or nearly so: its Kane energy 2|p|²/m is under 0.01 eV. The first transition at that point whose mean Kane energy is 1 eV or more lies 2.03 eV higher.", "Direct absorption that is under 1 per μm, but can still matter in a thick piece, begins at the least direct gap of 2.12 eV.", "Up to 9 eV, the mean ε₂, smoothed, has peaks of 4.3 at 5.8 eV, 2.6 at 6.9 eV and 4.4 at 8.8 eV.", "The index rises by 0.0494 from 656 to 486 nm, for an Abbe number of 20.8, which doesn't count, since the crystal absorbs at or near those wavelengths.", "Sunlight (AM1.5G) offers 12.3 mA/cm² above the band gap of 2.11 eV, of which a film 500 nm thick on a mirror, with no reflection at its front, absorbs 4.0. With only the radiative loss of a perfect absorber with that gap, a film's efficiency would be 6.6%. That is as uncertain as the absorption near the edge.", "The shift exceeds the gap that it corrects, so the strength of the absorption near the edge is uncertain. If p, d or f levels of Sb form a band edge, spin–orbit coupling mixes them, which can brighten a weak or forbidden transition, though not one that parity forbids.", "Spin–orbit coupling, which is left out, narrows the least direct gap by 0.12 eV, and may move the onsets by as much. The absorption at 589 nm could then be much stronger."]}, "run_times": {"this_property": ["HSE06 single point with band energies (20 atoms, 4×4×4 k-mesh, bands at 1 k-point): 32 s on 16 vCPUs (AMD EPYC).", "r²SCAN single point with independent-particle optics, 2 runs (20 atoms, 5×5×5 k-mesh): 14 s (1 k-point for the optics, 26 empty bands) and 86 s (59 empty bands) on 4 vCPUs (AMD EPYC).", "Together these used 15 vCPU-minutes."]}}